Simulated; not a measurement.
{"formula": "K2PbCdO4", "space_group": "P2/m", "property": "effective masses", "method": {"name": "r²SCAN without spin–orbit coupling or phonons, as the bare bands' conductivity masses, averaged over each edge's carriers at 300 K", "program": "The DFT code and BoltzTraP2 26.3.1"}, "notes": ["A carrier's mass is the harmonic mean over directions.", "The distance to the next band is the least at one k-point, among the states within 0.1 eV of the edge.", "Spin–orbit coupling on its heavy atoms can change the masses markedly.", "Coordinates of k are in the reciprocal axes of the conventional cell.", "The remaining notes are on the crystal's structure and ground state.", "The gap of an oxide of Zn, Cd, In or tetravalent Sn in r²SCAN is often half the real one."], "caution": "Some of these results are doubtful; see the notes after them.", "structure": {"cell": {"a": 5.892, "b": 3.426, "c": 6.406, "beta": 107.63}, "sites": [["K", "1a", 0, 0, 0], ["K", "1e", 0.5, 0.5, 0], ["Pb", "1f", 0, 0.5, 0.5], ["Cd", "1g", 0.5, 0, 0.5], ["O", "2m", 0.2204, 0, 0.6964], ["O", "2n", 0.247, 0.5, 0.3116]], "relaxed_in": "r²SCAN", "starting_structure": "a calculated one from the Alexandria database"}, "values": {"electron_mass_mₑ": 0.39, "electron_masses_by_direction_mₑ": {"at 14° from a": 0.35, "along b": 0.36, "at 14° from the normal to the ab plane": 0.47}, "electron_density_of_states_mass_mₑ": 0.38, "effective_density_of_conduction_states_at_300_K_per_cm3": 5.9e+18, "conduction_bottom_at": "Γ", "distance_to_the_next_conduction_band_eV": 3.78, "hole_mass_mₑ": 2.1, "hole_masses_by_direction_mₑ": {"along b": 1.0, "at 16° from [101]": 3.4, "at 10° from [10−1]": 8.8}, "hole_density_of_states_mass_mₑ": 2.8, "effective_density_of_valence_states_at_300_K_per_cm3": 1.2e+20, "valence_top_at": "zone-boundary point k = (0, 0, 0.5)", "distance_to_the_next_valence_band_eV": 0.1}, "ground_state": {"method": "r²SCAN", "program": "dft", "energy_above_hull_meV_per_atom": 0, "magnetic_order": "none"}, "notes_on_the_results": {"notes": ["The gap of these bands, 1.20 eV, is well under HSE06's with spin–orbit coupling, 2.16, so their edges may be other states than the real ones, or have other shapes."], "on_the_method": {"known_error": "These bands' gap is far from HSE06's, which our tests don't cover, and a light band's mass can then be off by a factor of two or more."}}, "run_times": {"this_property": ["r²SCAN single point with band energies (8 atoms, 80 k-points, bands at 121 k-points): 21 s on 4 vCPUs (Intel Xeon).", "r²SCAN single point with band energies, 4 runs (8 atoms, 80 k-points): from 3 s (bands at 294 k-points) to 6 s (bands at 259 k-points) on 16 vCPUs, summing to 17 s.", "BoltzTraP2, band interpolation and Boltzmann transport (8 atoms, 3 bands, 634 irreducible k-points): 8 s on 4 vCPUs (Intel Xeon).", "Together these used 6.5 vCPU-minutes."]}}